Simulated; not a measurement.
{"formula": "ZnSe", "space_group": "R3m", "property": "Pockels effect", "method": {"name": "r²SCAN perturbation theory for χ⁽²⁾, the Raman tensors, the Born charges and the vibrations at Γ, in a clamped cell at 0 K and at low optical frequency", "program": "The DFT code, with our own scripts for combining those by Veithen, Gonze and Ghosez's formula", "known_error": "In our tests on ten bulk crystals with gaps over 1.5 eV in r²SCAN, a main entry was typically 16% from the measured one and 0.6 to 1.3 times it, but three or four times off against films of AlN and GaN, and other entries were rougher."}, "notes": ["r is in Voigt's notation, with x along a and z along c. Symmetry gives the entries that aren't listed, and all change sign in the inverted crystal.", "Each largest value is over all polarisations of the light and directions of the field. The field's sense, which isn't given, is the one that makes r positive, and its parts' signs follow that.", "A field E changes the refractive index n by −n³rE/2.", "The remaining notes are on the crystal's structure and ground state.", "The gap in r²SCAN is typically 20 to 30% too narrow, by our tests."], "structure": {"cell": {"a": 4.002, "c": 29.531}, "sites": [["Zn", "3a", 0, 0, 0], ["Zn", "3a", 0, 0, 0.2224], ["Zn", "3a", 0, 0, 0.4446], ["Se", "3a", 0, 0, 0.0833], ["Se", "3a", 0, 0, 0.3054], ["Se", "3a", 0, 0, 0.5279]], "relaxed_in": "r²SCAN", "starting_structure": "a calculated one from the Alexandria database"}, "values": {"largest_r_pm_per_V": 2.75, "largest_n3r_pm_per_V": 44.3, "largest_n3r_over_the_permittivity_along_the_field_pm_per_V": 4.63, "of_the_largest_r": {"light_polarised": "along c", "field": "along c", "electrons_part_pm_per_V": 2.48, "ions_part_pm_per_V": 0.27, "clamped_permittivity_along_the_field": 9.56, "vibrations_that_give_most": [{"frequency_cm-1": 203, "part_pm_per_V": 0.26, "kinetic_energy": "55% on Zn and 45% on Se"}]}, "r_pm_per_V": {"r33": -2.75, "r13": 1.29, "r51": 1.26, "r22": -0.67}, "electrons_parts_pm_per_V": {"r33": -2.48, "r13": 1.1, "r51": 1.09, "r22": -0.62}, "ions_parts_pm_per_V": {"r33": -0.27, "r13": 0.19, "r51": 0.18, "r22": -0.05}, "refractive_indices_for_light_polarised": {"across c": 2.511, "along c": 2.526}}, "measured": ["Measured on ZnSe (F-43m): refractive index 2.43 (IR window material).", "Measured on ZnSe (F-43m): refractive index 2.43 (below the gap).", "Measured on ZnSe (cubic, F-43m): refractive index 2.6 (single crystal, at 633 nm).", "Measured on ZnSe (F-43m): refractive index 2.4 (at 2500 nm)."], "ground_state": {"method": "r²SCAN", "program": "dft", "energy_above_hull_meV_per_atom": 0, "magnetic_order": "none"}, "notes_on_the_results": {"notes": ["The electrons' response keeps r²SCAN's own gap, which is about 1.9 eV on its k-mesh, though a mesh can miss the band edges. The cell is clamped, as above its acoustic resonances, so the part that a piezoelectric strain adds is left out.", "The product n³r is largest for about the same light and field as r.", "The ratio of n³r to the clamped permittivity along the field is largest for about the same light and field as r."]}, "run_times": {"this_property": ["r²SCAN DFPT Raman tensors and χ⁽²⁾ with their ground state (6 atoms, 6×6×6 k-mesh, 12×12×12 k-mesh for the density and further k-points of its own for the field's response): 6.5 min on 16 vCPUs (Intel Xeon).", "r²SCAN DFPT Γ-point phonons, permittivity and Born charges with their ground state (6 atoms, 121 k-points, 392-point k-mesh for the density and further k-points of its own for the field's response): 23 s on 16 vCPUs (AMD EPYC).", "Together these used 1.8 vCPU-hours."]}}